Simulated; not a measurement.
{"formula": "KLiZnO2", "space_group": "C2/m", "property": "band gap under pressure", "method": {"name": "r²SCAN, from cells of slightly less and more volume with the shape and atoms relaxed, at 0 K", "program": "dft", "known_error": "In our tests of r²SCAN on nine mostly stiff crystals without moments, the gap's dE/d ln V was on average 1.0 eV from the measured one and its dE/dP 7 meV per GPa, though a soft crystal's error per GPa can be many times that."}, "notes": ["The remaining notes are on the crystal's structure and ground state.", "The gap in r²SCAN is typically 20 to 30% too narrow, by our tests."], "structure": {"cell": {"a": 10.758, "b": 3.331, "c": 8.196, "beta": 120.06}, "sites": [["K", "4i", 0.163, 0, 0.1305], ["Li", "4i", 0.3411, 0, 0.555], ["Zn", "4i", 0.0441, 0, 0.6827], ["O", "4i", 0.1617, 0, 0.5616], ["O", "4i", 0.4626, 0, 0.1946]], "relaxed_in": "r²SCAN", "starting_structure": "a calculated one from the Materials Project"}, "values": {"gap_slope_with_pressure_meV_per_GPa": 67.4, "gap_slope_with_log_volume_eV": -4.51, "least_direct_gap_slope_with_log_volume_eV": -4.51, "hydrostatic_bulk_modulus_GPa": 66.9}, "ground_state": {"method": "r²SCAN", "program": "dft", "energy_above_hull_meV_per_atom": 0, "band_gap_eV": 2.87, "magnetic_order": "none"}, "notes_on_the_results": {"notes": ["With 2% less and more volume (steps of 0.02 in ln V), and the shape and atoms relaxed, the pressure changes by +1.40 and −1.27 GPa, which is a bulk modulus of 66.9 GPa. Each 1% of volume changes a by 0.29%, b by 0.27% and c by 0.35%, and the angles too.", "The r²SCAN gap changes by +91 meV when squeezed and by −90 meV when stretched, so dE/d ln V is −4.51 eV and dE/dP is 67.4 meV per GPa.", "The gap stays direct, so the least direct gap has nearly the same slope."]}, "run_times": {"this_property": ["r²SCAN relaxation in a fixed cell, 7 runs (10 atoms, 300 k-points): from 9 s (1 step) to 18 s (6 steps) on 16 vCPUs (AMD EPYC), summing to 88 s.", "r²SCAN single point with band energies, 3 runs (10 atoms, bands at 63 k-points): from 13 s (108 k-points) to 15 s (81 k-points) on 4 vCPUs (AMD EPYC), summing to 42 s.", "Together these used 26 vCPU-minutes."]}}